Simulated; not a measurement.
{"formula": "Bi(BF4)3", "space_group": "P6_3/m", "property": "electric field gradients and quadrupole couplings", "method": {"name": "r²SCAN", "program": "dft", "known_error": "In our tests on 74 crystals, 83 quadrupole couplings of various elements lay typically 10% from the measured ones, and within 25% four times in five, though small ones can be far off."}, "notes": ["The gradients are for atoms at rest. Vzz is the tensor's principal value of largest size. A coupling is the size of eQVzz/h, for the isotope's tabulated quadrupole moment Q (Stone, IAEA, INDC(NDS)-0833, 2021, and for Bi arXiv:2503.19488). A site's number counts its element's sites in the structure's order. The gradients are calculated with harder PAW data than usual, which can change the gradients at elements other than Bi by about a tenth.", "Spin–orbit coupling is left out, which can move the gradients at and beside Bi. In our tests it moved some heavy elements' by next to nothing, and Bi's in Bi₂Se₃ by over half.", "The remaining notes are on the crystal's structure and ground state.", "Without spin–orbit coupling, the gap in r²SCAN of a compound of Pb, Bi or Po can be far wider than the real one, as it is in PbTe and Bi₂Te₃.", "With spin–orbit coupling a gap in r²SCAN is usually too narrow, so it needn't be nearer the real one than the gap without."], "values": {"sites": {"Bi": {"Vzz_1e21_V_per_m2": -5.34, "asymmetry": 0.0, "Vzz_axis": "along c", "isotope": "209Bi", "quadrupole_coupling_size_MHz": 54.5, "highest_NQR_line_MHz": 9.08}, "B": {"Vzz_1e21_V_per_m2": -1.15, "asymmetry": 0.02, "isotope": "11B", "quadrupole_coupling_size_MHz": 1.13, "highest_NQR_line_MHz": 0.566}, "F1": {"Vzz_1e21_V_per_m2": 15.7, "asymmetry": 0.2}, "F2": {"Vzz_1e21_V_per_m2": 14.6, "asymmetry": 0.03}, "F3": {"Vzz_1e21_V_per_m2": 16.8, "asymmetry": 0.06}}}, "structure": {"cell": {"a": 8.947, "c": 5.754}, "sites": [["Bi", "2c", "1/3", "2/3", 0.25], ["B", "6h", 0.3836, 0.0923, 0.25], ["F", "6h", 0.0245, 0.4738, 0.25], ["F", "6h", 0.2123, 0.0115, 0.25], ["F", "12i", 0.2018, 0.7456, 0.5515]], "relaxed_in": "r²SCAN", "starting_structure": "a guess, made by putting other elements into another crystal's structure, and relaxing or resizing it with learned potentials"}, "ground_state": {"method": "r²SCAN", "program": "dft", "energy_above_hull_meV_per_atom": 0, "magnetic_order": "none"}, "notes_on_the_results": {"notes": ["By Löwdin's projections, Bi's p orbital along the axis of Vzz holds 0.38 electrons, and the two across it 0.36 each on average. These counts move charge from anions to cations, so they compare only between sites with like neighbours, and to about 0.03 electron. In our tests an imbalance of under 0.2 electron followed the gradient poorly."]}, "run_times": {"this_property": ["r²SCAN single point with electric field gradients (32 atoms, 175 k-points, 800 eV cutoff): 15 s on 16 vCPUs (AMD EPYC).", "r²SCAN single point (32 atoms, 175 k-points): 15 s on 16 vCPUs (AMD EPYC).", "Together these used 8.0 vCPU-minutes."]}}